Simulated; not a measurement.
{"formula": "ZnInTiF6", "space_group": "C2/c", "property": "refractive index and optical absorption", "method": {"name": "r²SCAN+U by independent particles, moved to HSE06's gap, without excitons, local fields, phonons or spin–orbit coupling", "program": "dft", "known_error": "We have no test on magnets, and in our tests on 54 other crystals with direct gaps over 1.2 eV, it missed the refractive index measured below the gap by 3% on average."}, "notes": ["In a magnet one shift for all transitions is crude, and those within an ion's own shell, which colour many such crystals, are missing.", "Spin–orbit coupling, which is left out, may change the gap and this spectrum.", "The onsets share the error of HSE06's gap. In our tests on 44 magnetic insulators of 3d metals, HSE06 missed the measured gap, mostly an edge of absorption, by 0.7 eV on average, and was usually too wide.", "Coordinates of k are in the reciprocal axes of the conventional cell.", "The remaining notes are on the crystal's structure and ground state.", "In our tests on five chlorides and bromides, the gap in r²SCAN with a U was up to 1.5 eV too narrow. We have tested no fluoride, whose gap may be several eV too narrow.", "r²SCAN+U can choose the wrong magnetic order, or give one to a crystal that really has none.", "A U can give moments to a compound with one d electron that really has none, as it does the metal SrVO₃, and VO₂, whose ions really pair.", "With a U, an order of the d orbitals can distort a crystal far more than it really does."], "caution": "Some of these results are doubtful; see the notes after them.", "values": {"refractive_index_at_long_wavelengths": 1.6, "electronic_permittivity": 2.57, "refractive_index_at_589_nm": 1.63, "refractive_index_at_589_nm_by_polarisation": {"at 12° from c": 1.62, "at 12° from a": 1.63, "along b": 1.64}, "birefringence_at_long_wavelengths": 0.012, "birefringence_at_589_nm": 0.014, "abbe_number": 30, "onset_of_direct_absorption_at_1_per_μm_eV": 4.79, "onset_above_band_gap_eV": 1.45, "onset_of_direct_absorption_at_10_per_μm_eV": 5.0, "direct_absorption_at_589_nm_per_μm": 0, "efficiency_of_an_ideal_solar_cell_0.5_μm_thick_by_direct_absorption_percent": 0.4}, "structure": {"cell": {"a": 5.43, "b": 9.421, "c": 11.662, "beta": 90.11}, "sites": [["Zn", "4e", 0, 0.3299, 0.25], ["In", "4a", 0, 0, 0], ["Ti", "4e", 0, 0.6647, 0.25], ["F", "8f", 0.1206, 0.4985, 0.6591], ["F", "8f", 0.1806, 0.1927, 0.6584], ["F", "8f", 0.1924, 0.1884, 0.156]], "relaxed_in": "r²SCAN+U (U = 1.4 eV on Ti)", "starting_structure": "a calculated one from the Alexandria database"}, "ground_state": {"method": "r²SCAN+U", "program": "dft", "energy_above_hull_meV_per_atom": 56, "magnetic_order": "ferromagnetic", "kind_of_order_is_decided_in_this_method": false}, "notes_on_the_results": {"notes": ["Every transition is moved up by 1.29 eV, which makes the least direct gap 3.35 eV, as in HSE06. That is also its band gap, to within 0.02 eV.", "The transition across r²SCAN+U's least direct gap, at the zone-boundary point k = (0.5, 0.5, 0), is forbidden or nearly so: its Kane energy 2|p|²/m is under 0.01 eV. The first transition at that point whose mean Kane energy is 1 eV or more lies 2.34 eV higher.", "Direct absorption that is under 1 per μm, but can still matter in a thick piece, begins at the least direct gap of 3.35 eV.", "Some polarisation reaches 1 per μm at 3.42 eV, but from 3.50 to 4.70 eV none does, and only at 4.84 eV do they all. The first polarisation lies along b and the last at 29° from c, 90° apart. In between, the strongest absorption falls back to 0.00 per μm, at 3.73 eV.", "Up to 10 eV, the mean ε₂, smoothed by 0.1 eV, has peaks of 0.59 at 5.0 eV, 2.9 at 6.4 eV, 3.0 at 7.3 eV and 1.9 at 9.3 eV.", "A weaker band lies below the main absorption, and the onset at 1 per μm may be either's.", "The remaining notes are on the crystal's structure and ground state.", "The crystal's relaxation began in space group P-31c with 18 atoms in the primitive cell, and didn't keep that symmetry.", "The magnetic order is undecided, since the lowest states are too close to rank with confidence."]}, "run_times": {"this_property": ["HSE06 single point with band energies (18 atoms, 30 k-points, bands at 5 k-points, spin-polarised): 96 s on 16 vCPUs (AMD EPYC).", "r²SCAN+U single point with independent-particle optics (18 atoms, 147 k-points, 151 bands, k·p interpolation between the k-points, spin-polarised): 64 s on 16 vCPUs (AMD EPYC).", "r²SCAN+U single point with independent-particle optics (18 atoms, 147 k-points, 1 k-point for the optics, 38 empty bands, spin-polarised): 47 s on 16 vCPUs (AMD EPYC).", "Together these used 55 vCPU-minutes."]}}